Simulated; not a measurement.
{"formula": "La3Ga2AlO9", "space_group": "P-3m1", "property": "band gap", "method": {"name": "HSE06, without phonons or spin–orbit coupling, but for the values that name the coupling", "program": "dft", "known_error": "In our tests on crystals other than halides to which it gave 4 to 6 eV, HSE06 missed 14 measured band gaps by 0.4 eV on average, nearly always too narrow, and 28 edges of absorption by as much, either way."}, "structure": {"cell": {"a": 5.44, "c": 6.664}, "sites": [["La", "1a", 0, 0, 0], ["La", "2d", "1/3", "2/3", 0.3326], ["Ga", "2d", "1/3", "2/3", 0.8289], ["Al", "1b", 0, 0, 0.5], ["O", "3e", 0.5, 0, 0], ["O", "6i", 0.1635, 0.8365, 0.6626]], "relaxed_in": "r²SCAN", "starting_structure": "a calculated one from the Alexandria database"}, "values": {"band_gap_eV": 4.76, "gap_type": "indirect", "valence_top_at": "A", "conduction_bottom_at": "Γ", "least_direct_gap_eV": 5.0, "least_direct_gap_at": "Γ", "band_gap_with_spin_orbit_eV": 4.75}, "ground_state": {"method": "r²SCAN", "program": "dft", "energy_above_hull_meV_per_atom": 27, "band_gap_eV": 3.93, "magnetic_order": "none"}, "notes_on_the_results": {"notes": ["The gap with spin–orbit coupling is HSE06's, less the 0.01 eV that the coupling takes from the gap in r²SCAN on this structure."]}, "run_times": {"this_property": ["HSE06 single point with band energies (15 atoms, 36 k-points, bands at 3 k-points): 19 s on 16 vCPUs (AMD EPYC).", "r²SCAN+SOC single point with band energies (15 atoms, 72 k-points, with a search for the band edges over many further k-points): 12 s on 16 vCPUs (AMD EPYC).", "Together these used 8.3 vCPU-minutes.", "Of these, the runs added for a study of the band edges with spin–orbit coupling (methods run: r²SCAN+SOC) used 3.2 vCPU-minutes.", "A calculation may also rest on runs that weren't added for it."]}}